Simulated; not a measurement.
{"formula": "Ca3Rh2Ga9", "space_group": "Immm", "property": "electric field gradients and quadrupole couplings", "method": {"name": "r²SCAN", "program": "dft", "known_error": "In our tests on 74 crystals, 83 quadrupole couplings of various elements lay typically 10% from the measured ones, and within 25% four times in five, though small ones can be far off."}, "notes": ["The gradients are for atoms at rest. Vzz is the tensor's principal value of largest size. A coupling is the size of eQVzz/h, for the isotope's tabulated quadrupole moment Q (Stone, IAEA, INDC(NDS)-0833, 2021). A site's number counts its element's sites in the structure's order."], "caution": "Some of these results are doubtful; see the notes after them.", "structure": {"cell": {"a": 4.217, "b": 9.612, "c": 12.519}, "sites": [["Ca", "2a", 0, 0, 0], ["Ca", "4i", 0, 0, 0.3036], ["Rh", "4h", 0, 0.1919, 0.5], ["Ga", "2d", 0.5, 0, 0.5], ["Ga", "8l", 0, 0.2827, 0.1287], ["Ga", "8l", 0, 0.3615, 0.3395]], "relaxed_in": "r²SCAN", "starting_structure": "a calculated one from the Alexandria database"}, "values": {"sites": {"Ca1": {"Vzz_1e21_V_per_m2": 0.82, "asymmetry": 0.36, "isotope": "43Ca", "quadrupole_coupling_size_MHz": 0.812, "highest_NQR_line_MHz": 0.172}, "Ca2": {"Vzz_1e21_V_per_m2": -1.12, "asymmetry": 0.25, "isotope": "43Ca", "quadrupole_coupling_size_MHz": 1.11, "highest_NQR_line_MHz": 0.236}, "Rh": {"Vzz_1e21_V_per_m2": -3.16, "asymmetry": 0.56}, "Ga1": {"Vzz_1e21_V_per_m2": 4.33, "asymmetry": 0.96, "Vzz_axis": "along c", "isotope": "69Ga", "quadrupole_coupling_size_MHz": 17.9, "highest_NQR_line_MHz": 10.2}, "Ga2": {"Vzz_1e21_V_per_m2": -4.5, "asymmetry": 0.58, "Vzz_axis": "along a", "isotope": "69Ga", "quadrupole_coupling_size_MHz": 18.6, "highest_NQR_line_MHz": 9.81}, "Ga3": {"Vzz_1e21_V_per_m2": 4.64, "asymmetry": 0.92, "Vzz_axis": "at 71° to its shortest bond (to Ga)", "isotope": "69Ga", "quadrupole_coupling_size_MHz": 19.2, "highest_NQR_line_MHz": 10.9}}}, "ground_state": {"method": "r²SCAN", "program": "dft", "energy_above_hull_meV_per_atom": 43, "magnetic_order": "none"}, "notes_on_the_results": {"notes": ["By Löwdin's projections, Ga1's p orbital along the axis of Vzz holds 0.68 electrons, and the two across it 0.77 each on average; Ga2's p orbital along the axis of Vzz holds 0.80 electrons, and the two across it 0.73 each on average; Ga3's p orbital along the axis of Vzz holds 0.69 electrons, and the two across it 0.77 each on average. These counts move charge from anions to cations, so they compare only between sites with like neighbours, and to about 0.03 electron. In our tests an imbalance of under 0.2 electron followed the gradient poorly.", "At Ca1, Ca2 and Rh, a coarser mesh of k-points may change the gradient by up to a quarter, or by 0.04 × 10²¹ V/m² where it is small.", "Where the asymmetry is near 1, Vzz's sign and axis say little."]}, "run_times": {"this_property": ["r²SCAN single point with electric field gradients, 2 runs (14 atoms): 13 s (375 k-points) and 19 s (675 k-points) on 16 vCPUs (AMD EPYC).", "r²SCAN single point (14 atoms, 375 k-points): 17 s on 16 vCPUs (AMD EPYC).", "Together these used 13 vCPU-minutes."]}}